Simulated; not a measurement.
{"formula": "BaTiO3", "space_group": "P4mm", "property": "a dopant's or impurity's charge states, levels and formation energy", "of": {"defect": "Zr on Ba's site"}, "series": ["Guests on Ba's site in BaTiO3 (P4mm)", "Zr on Ba's site in different crystals"], "results": {"r²SCAN": {"method": {"name": "r²SCAN supercell at one k-point, searched from several starting structures in PBEsol, corrected for its size, and set against HSE06's band edges, with the energies of the states that are stable or nearly so from a larger supercell of 130 atoms", "program": "VASP 6.6.1 for the supercells and the alignment of the band edges, and our DFT code for the host's permittivities, gap in HSE06 and competing phases, with our own scripts for the search, the relaxations and the size correction", "known_error": "As it's run here, against 33 measured levels of 4d and 5d metals on a site (21 in Si or Ge), this method was 0.18 eV off on average, or 14% of the gap (35% at worst), and mostly too high, where guessing mid-gap is 26% off. Any that it didn't find in the gap (5) count as at its edge. That passed our mark. The tests of the method as it's run here weren't blind: the calculation, and our rules for which values count, were refined after results on those cases had been seen, though nothing was fitted to them. Formation energies were checked only for 8 interstitial 3d metals in Si, and were 0.43 eV (16%) from measured ones on average, and mostly too low.", "formation_energies": "They are VASP's, all raised by 0.05 eV, which is our DFT code's difference from it on single points at a charge of +2, each with its own elements. That is because VASP's PAW files here are lighter."}, "values": {"host_band_gap_in_HSE06_eV": 3.31, "stable_charges": [2, 1, 0], "further_charges_may_be_stable": true, "transition_levels": [{"charges": "+2/+1", "rests_on": "a hydrogen-like model with r²SCAN's band mass", "above_valence_band_eV": 3.3, "below_conduction_band_eV": 0.0, "kind": "shallow donor"}, {"charges": "+1/0", "rests_on": "a hydrogen-like model with r²SCAN's band mass", "above_valence_band_eV": 3.31, "below_conduction_band_eV": 0.0, "kind": "shallow donor"}], "formation_energy_with_fermi_level_at_valence_band_top_eV": {"+2": -4.98, "+1": -1.67, "0": 1.63}, "formation_energy_with_fermi_level_in_mid_gap_eV": -1.67, "growth_for_these_energies": {"favours_the_defect": "most", "chemical_potentials_from_elements_at_0_K_eV": {"Zr": -2.26, "Ba": -2.25}, "in_equilibrium_with": ["solid Ba₂Ti₁₃O₂₂ from the Materials Project", "solid Ba₂ZrTiO₆ from the Materials Project", "solid ZrO₂ from the Materials Project"]}}, "bader_charges": {"method": "Bader's partition of r²SCAN's density in our DFT code, on VASP's structures and spins, in units of e. They are usually much smaller than formal charges.", "by_the_cell's_charge": {"+2": {"guest": 2.61, "atom_that_it_replaces": 1.57, "nearest_neighbours": [{"element": "O", "count": 4, "mean_charge": -1.3, "in_the_perfect_crystal": -1.3}]}}}, "second_code": {"method": "Our DFT code repeated the stable states in r²SCAN as single points on VASP's structures and spins, with its own PAW files and its own energies of the elements. It then searched each for a lower electronic state, with the spin free and the atoms held. The structures, the band edges, any change in a larger supercell and any hydrogen-like estimate are taken from the first calculation, so those aren't checked.", "formation_energy_from_the_elements_in_mid_gap": {"VASP_eV": -1.73, "dft_eV": -1.68, "difference_as_percent": 2.7}, "search_by_charge": {"+2": "It found no state more than 0.05 eV lower."}}}, "HSE06": {"method": {"name": "HSE06 supercell at one k-point, with the atoms relaxed from where r²SCAN left them after a search in PBEsol, and also from where the other hybrid did, and corrected for its size, with r²SCAN's changes of energy in a larger supercell of 130 atoms", "program": "Our DFT code, after the semilocal runs in VASP 6.6.1, with our own scripts for the search, the relaxations and the size correction", "known_error": "As it's run here, against 33 measured levels of 4d and 5d metals on a site (21 in Si or Ge), this method was 0.12 eV off on average, or 10% of the gap (32% at worst), and mostly too high, where guessing mid-gap is 26% off. Any that it didn't find in the gap (6) count as at its edge. That passed our mark. The tests of the method as it's run here weren't blind: the calculation, and our rules for which values count, were refined after results on those cases had been seen, though nothing was fitted to them."}, "values": {"host_band_gap_eV": 3.35, "stable_charges": [2, 1, 0], "further_charges_may_be_stable": true, "transition_levels": [{"charges": "+2/+1", "above_valence_band_eV": 3.29, "below_conduction_band_eV": 0.06}, {"charges": "+1/0", "above_valence_band_eV": null, "below_conduction_band_eV": null}]}}, "DD-RSH-CAM": {"method": {"name": "DD-RSH-CAM supercell at one k-point, with the atoms relaxed from where r²SCAN left them after a search in PBEsol, and also from where the other hybrid did, and corrected for its size, with r²SCAN's changes of energy in a larger supercell of 130 atoms", "program": "Our DFT code, after the semilocal runs in VASP 6.6.1, with our own scripts for the search, the relaxations and the size correction", "known_error": "As it's run here, against 31 measured levels of 4d and 5d metals on a site (21 in Si or Ge), this method was 0.17 eV off on average, or 13% of the gap (32% at worst), and mostly too high, where guessing mid-gap is 25% off. Any that it didn't find in the gap (6) count as at its edge. That passed our mark. It gave no value for 2 more. The tests of the method as it's run here weren't blind: the calculation, and our rules for which values count, were refined after results on those cases had been seen, though nothing was fitted to them."}, "values": {"host_band_gap_eV": 4.31, "stable_charges": [2, 1, 0], "further_charges_may_be_stable": true, "transition_levels": [{"charges": "+2/+1", "above_valence_band_eV": 3.6, "below_conduction_band_eV": 0.72}, {"charges": "+1/0", "above_valence_band_eV": null, "below_conduction_band_eV": null}], "capture_of_a_carrier": {"charge_before": 1, "captures": "hole", "zero_phonon_line_eV": 3.6, "relaxation_energy_eV": 1.23, "mean_phonon_energy_meV": 81, "huang_rhys_factor": 15.3, "classical_barrier_to_nonradiative_capture_eV": 1.14, "emission_peak_if_radiative_eV": 2.37, "emission_width_at_300_K_eV": 0.78}}}}, "agreement": "The functionals r²SCAN, HSE06 and DD-RSH-CAM agree that this defect can turn positive (a donor level), and that it is stable at a charge of +2, +1 and 0. A level counts here however deep it is, and needn't dope the crystal. Further charges may be stable in each. The one level that can be compared is (+2/+1): r²SCAN, HSE06 and DD-RSH-CAM put it 100%, 98% and 84% of the way up their gaps, and differ by 16% of the gap. In r²SCAN it is taken as shallow, with a hydrogen-like model's depth. Levels that aren't settled in HSE06 and DD-RSH-CAM are left out of this comparison, and may differ more. These results aren't independent: the hybrids start from r²SCAN's structures and spins, or from each other's, and try no other charge, and r²SCAN takes HSE06's band edges.", "formation_energy_from_the_elements_in_mid_gap": {"about": "The guest comes from its element at 0 K, and any atom that it replaces returns to its own, so no compound limits their chemical potentials. The Fermi level is in the middle of HSE06's gap, and each method has its own lowest charge there. The elements have r²SCAN's structures and magnetic orders in each method, but for weak moments and moves worth under 0.05 eV, and any change that r²SCAN found in a larger supercell is added in each. Unless it's noted otherwise, the r²SCAN and rev-vdW-DF2 values are VASP's, shifted by our DFT code's difference from it on single points in r²SCAN. The HSE06 value comes from the same code and supercells as its levels, with no dispersion forces. The rev-vdW-DF2 value comes from single points in VASP on r²SCAN's structures and spins, at each charge within 0.5 eV of the lowest in r²SCAN. HSE06's and rev-vdW-DF2's formation energies haven't been checked against measurements. HSE06's value rests on elemental Zr, and a hybrid is poorly suited to a metal with partly filled d bands.", "r²SCAN": {"program": "VASP, shifted towards our DFT code", "charge": 2, "energy_eV": -1.68}, "HSE06": {"program": "our DFT code", "charge": 2, "energy_eV": -1.92, "by_charge_with_fermi_level_at_valence_band_top_eV": {"+2": -5.27, "+1": -1.98}}, "rev-vdW-DF2": {"program": "VASP, shifted towards our DFT code", "charge": 2, "energy_eV": -1.2}, "agreement": {"on_the_sign": "they agree", "spread_eV": 0.72, "spread_as_percent_of_the_mean_size": 45}}, "explaining_quantities": {"about": "These are for the first supercell, and the charges that came out stable, except those whose energy is only an estimate. Each functional relaxes from the last one's structure, and stops once it's predicted to gain under 8 meV more (16 in r²SCAN, after its first step), so distances may be a few hundredths of an Å off its own minimum, or still the last one's. One k-point can split bonds that should be equal, by as much as 6% for a soft centre in a narrow gap, and so a splitting of that size doesn't show a real distortion. A guest's move off its site may be false too. Orbitals are Kohn–Sham ones at the supercell's one k-point, which misses the band edges, and count from that functional's own valence-band top with no correction for the cell's charge, so they aren't transition levels. The nearest atoms needn't all be bonded.", "host_band_edges_on_r²SCAN's_structure_with_the_mean_potentials_aligned": {"r²SCAN": {"valence_band_top_eV": 0.0, "conduction_band_bottom_eV": 2.18}, "HSE06": {"valence_band_top_eV": -0.72, "conduction_band_bottom_eV": 2.58}}, "r²SCAN": {"moments_and_shares": "within VASP's atomic spheres", "nearest_atoms_of_the_replaced_atom_Å": {"O": [2.8, 2.8, 2.81, 2.81, 2.81, 2.81, 2.81, 2.81, 2.91, 2.91, 2.92, 2.92]}, "by_charge": {"+2": {"nearest_atoms_Å": {"O": [2.06, 2.07, 2.09, 2.11, 2.6, 2.69, 2.9, 2.95], "Ti": [3.14, 3.17, 3.23, 3.24]}, "guest_off_its_site_Å": 0.81, "largest_move_of_a_host_atom_Å": 0.3, "the_cell's_moment_μB": 0, "highest_filled_orbital": {"eV": -0.36, "percent_on_the_guest": 0}, "lowest_empty_orbital": {"eV": 2.5, "percent_on_the_guest": 1}}}}, "HSE06": {"moments_and_shares": "Hirshfeld's and Voronoi's, in our DFT code", "nearest_atoms_of_the_replaced_atom_Å": {"O": [2.78, 2.79, 2.79, 2.79, 2.81, 2.81, 2.82, 2.82, 2.93, 2.93, 2.93, 2.94]}, "by_charge": {"+2": {"nearest_atoms_Å": {"O": [2.03, 2.03, 2.1, 2.1, 2.46, 2.8, 2.88, 3.12], "Ti": [3.09, 3.19, 3.22, 3.28]}, "guest_off_its_site_Å": 0.85, "largest_move_of_a_host_atom_Å": 0.39, "the_cell's_moment_μB": 0, "highest_filled_orbital": {"eV": -0.43, "percent_on_the_guest": 0}, "lowest_empty_orbital": {"eV": 3.83, "percent_on_the_guest": 0}}, "+1": {"nearest_atoms_Å": {"O": [2.0, 2.09, 2.11, 2.16, 2.31, 2.47, 3.11, 3.17], "Ti": [3.06, 3.1, 3.28, 3.33]}, "guest_off_its_site_Å": 0.84, "largest_move_of_a_host_atom_Å": 0.51, "the_cell's_moment_μB": 1, "moment_on_the_guest_μB": 0.0, "highest_filled_orbital": {"eV": 2.3, "percent_on_the_guest": 0}, "lowest_empty_orbital": {"eV": 4.02, "percent_on_the_guest": 1}}}}, "DD-RSH-CAM": {"moments_and_shares": "Hirshfeld's and Voronoi's, in our DFT code", "nearest_atoms_of_the_replaced_atom_Å": {"O": [2.78, 2.79, 2.79, 2.79, 2.81, 2.81, 2.82, 2.82, 2.93, 2.93, 2.93, 2.94]}, "by_charge": {"+2": {"nearest_atoms_Å": {"O": [2.01, 2.02, 2.08, 2.08, 2.5, 2.86, 2.86, 3.11], "Ti": [3.09, 3.19, 3.21, 3.27]}, "guest_off_its_site_Å": 0.86, "largest_move_of_a_host_atom_Å": 0.37, "the_cell's_moment_μB": 0, "highest_filled_orbital": {"eV": -0.43, "percent_on_the_guest": 0}, "lowest_empty_orbital": {"eV": 4.83, "percent_on_the_guest": 1}}, "+1": {"nearest_atoms_Å": {"O": [2.0, 2.08, 2.11, 2.15, 2.28, 2.51, 3.11, 3.19], "Ti": [3.04, 3.1, 3.28, 3.33]}, "guest_off_its_site_Å": 0.85, "largest_move_of_a_host_atom_Å": 0.54, "the_cell's_moment_μB": 1, "moment_on_the_guest_μB": 0.0, "highest_filled_orbital": {"eV": 1.74, "percent_on_the_guest": 0}, "lowest_empty_orbital": {"eV": 5.0, "percent_on_the_guest": 1}}}}}, "structure": {"host": {"relaxed_in": "r²SCAN", "relaxed_by": "our DFT code", "cell": {"a": 3.972, "c": 4.113}, "sites": [["Ba", "1a", 0, 0, 0], ["Ti", "1b", 0.5, 0.5, 0.4818], ["O", "1b", 0.5, 0.5, 0.0394], ["O", "2c", 0.5, 0, 0.5223]], "starting_structure": "a measured one from the Crystallography Open Database"}, "defect_in_r²SCAN": {"supercell_vectors_Å": [[-3.972, -7.944, -4.113], [3.972, -7.944, 4.113], [-7.944, 3.972, 4.113]], "the_16_nearest_atoms_from_the_guest_by_charge_Å": {"+2": [["O", 0.02, -1.74, -1.11], ["O", -1.78, 0.08, -1.06], ["O", 1.82, 0.07, -1.04], ["O", 0.02, 1.86, -0.99], ["O", -1.74, -1.7, 0.93], ["O", 1.82, -1.74, 0.94], ["O", -1.89, 1.99, 0.95], ["O", 1.95, 2.0, 0.96], ["Ti", -2.03, -1.97, -1.36], ["Ti", 2.09, -1.96, -1.35], ["Ti", 2.04, 2.13, -1.3], ["Ti", -2.02, 2.15, -1.32], ["Ba", 0.04, 0.11, -3.44], ["O", 0.04, -1.9, 3.04], ["O", -1.96, 0.12, 3.01], ["O", 2.02, 0.1, 3.0]]}}}, "notes": {"on all the methods": ["By its imaginary polar vibration the perfect crystal would distort at 0 K, and these numbers are for the undistorted form.", "Charges from +2 to 0 were calculated, in a supercell of 60 atoms whose images lie 9.8 Å apart. There, at one mean-value k-point, away from Γ, VASP relaxed 26 defect structures with PBEsol, and then, with r²SCAN, the best at each charge that the defect held. A relaxation stops, often at its first step in the second functional, once it is predicted to gain under 4 meV more in the first or 8 meV in the second (16 after its first step), and that gain is counted. One that runs out of steps may have up to 50 meV left. The size correction (after Kumagai and Oba) uses a static permittivity taken as 21 to over 200 by axis. In our DFT code's perturbation theory with r²SCAN a polar vibration is imaginary, at 130i cm⁻¹, so the crystal has no static permittivity of its own, and that vibration is taken as real and very soft. Of the structures in PBEsol, 12 began from random distortions, at a charge of +2. Where PBEsol left other forms near the best there, the lowest few were relaxed in r²SCAN too. That stage found no clearly lower state that is counted. Since the first supercell's size can decide between close structures, one more of them, at a charge of +2, was relaxed in r²SCAN in a larger one too. No clearly lower state came of that.", "Only the nearest neighbours are listed, so longer bonds may be left out.", "Every value leaves out spin–orbit coupling, which in r²SCAN hardly changes the host's gap.", "The host was relaxed with its symmetry kept. On a coarser k-mesh that both codes took, VASP's gap with the supercell's PAW files differs from our DFT code's in HSE06 by −0.095 eV (−2.9%), and in DD-RSH-CAM by −0.104 eV (−2.4%). The conduction-band bottom is set by our DFT code's gap, so depths below it from VASP's cells would change by as much against VASP's own.", "DD-RSH-CAM's share of exact exchange comes from the electronic permittivity in r²SCAN, and wasn't made self-consistent. Fitted to the screening in the random-phase approximation on r²SCAN's bands, its inverse range is 1.45 Å⁻¹.", "The search can still miss a lower structure. In 91 settled defects of a random sample, twelve further random starting structures at each charge that they held lowered the least energy at some Fermi level by over 0.1 eV in 11, in r²SCAN's first supercell. The median of those falls was 0.4 eV (17% of the gap), and the largest 1.9 eV. Counting unstable charges too, 27 of 424 states fell by over 0.1 eV. This record's values include no such further random structures.", "To scale any error here, 0.1 eV is 3% of this crystal's gap in HSE06. The tests and other runs of ours that the methods' notes cite mostly used earlier builds of the programs."], "on r²SCAN": ["Aligned by the mean electrostatic potential, HSE06's valence-band top lies 0.73 eV below r²SCAN's, and its conduction-band bottom 0.40 eV above r²SCAN's, whose gap is 2.18 eV with the supercell's settings. Unless it is said below, a deep level stays put while those edges move, so its depth changes by that edge's shift.", "With r²SCAN, VASP also relaxed the states that are stable or nearly so in a larger supercell, of 130 atoms whose images lie 12.6 Å apart, and corrected them likewise. That changed their energies by −0.06 eV at +2. The results include those changes, while the structures are the first cell's. Any other charge takes the change of the nearest one that was repeated. Counting from the valence-band top, the first cell alone gave (+2/+1) shallow, under 0.01 eV from the conduction-band bottom by a hydrogen-like model; (+1/0) shallow, under 0.01 eV from the conduction-band bottom by a hydrogen-like model.", "The level (+2/+1) is shallow: no deeper state of its electron was found by a search that began in PBEsol, and a hydrogen-like model with a calculated band mass of 0.67 free-electron masses binds it by under 0.01 eV. The level (+1/0) is shallow: no deeper state of its electron was found by a search that began in PBEsol, and a hydrogen-like model with a calculated band mass of 0.67 free-electron masses binds it by under 0.01 eV.", "At a charge of +2, it has 8 O at 2.06 to 2.95 Å, where Ba had 12 O at 2.79 to 2.93 Å (of which 4 O are now 3.59 to 3.64 Å away), and lies 0.8 Å off the site.", "Where Zr has a partly filled d or f shell, its levels are less sure, since r²SCAN misplaces such a shell. No run was made at a negative charge, since the search stops where PBEsol shows no level of the defect's own for more electrons, so such a state isn't ruled out.", "O₂ is taken as no richer than at 1000 K and 1 bar, and all else is at 0 K. With the Fermi level less than 2.49 eV above the valence-band top its energy is below zero, so it would form until it had pushed the Fermi level back.", "In such a compound of Ti, HSE06's gap may be too wide as well as too narrow, and the levels' depths err with it. The edges' error also passes into the formation energies of charged states, and of those with a shallow or localised carrier.", "The chemical potentials rest on energies at 0 K in r²SCAN, by our DFT code, of the elements, the host and any competing phases, each relaxed within its symmetry and searched for lower magnetic states in small cells. Those phases were picked from lists of known and predicted crystals by earlier calculations and learned potentials' estimates, so one may have been missed. Unmeasured cells that seem to be only the host with a little of the guest weren't counted.", "The potentials depend on a compound of which our lists have no measured structure. If it isn't really so stable, the defect would usually cost less."], "on HSE06": ["Our DFT code then relaxed the perfect cell and three of the defect's structures in HSE06, on the same lattice. The perfect cell's atoms moved by up to 0.03 Å, which gained 0.16 eV, and the defect's structures were given the same moves beforehand. The valence-band top and the gap of 3.35 eV are HSE06's by our DFT code for the crystal's own cell, whose atoms were relaxed likewise, but on a k-mesh and with its symmetry kept. That widened the gap by 0.04 eV.", "At each structure's end our DFT code searched for a lower electronic state, with the net spin free. The atoms were held in that search, so it can miss a state that is lower only once they have moved. For the states that count it found none more than 0.03 eV lower.", "At a charge of +1 the defect was also relaxed from the structure and spin that it has in DD-RSH-CAM, which gave no clearly lower state that it holds tightly.", "With r²SCAN, VASP also relaxed the states that are stable or nearly so in a larger supercell, of 130 atoms whose images lie 12.6 Å apart, and corrected them likewise. That changed their energies by −0.06 eV at +2. HSE06 wasn't run in that cell, and its energies at those charges are given the same changes. Any other charge takes the change of the nearest one that was repeated.", "As the Fermi level rises through the gap, the defect's charge goes from +2 to +1, then 0. (+2/+1) lies 3.29 eV above the valence-band top and 0.06 eV below the conduction-band bottom. (+1/0) isn't settled: at a charge of 0, a further electron may well be held like the one before it, but this method can't show by how much. It isn't known whether the defect can turn negative.", "Counting from the valence-band top, the study from r²SCAN's energies, in HSE06's gap of 3.31 eV on r²SCAN's structure, has (+2/+1) shallow, under 0.01 eV from the conduction-band bottom by a hydrogen-like model; (+1/0) shallow, under 0.01 eV from the conduction-band bottom by a hydrogen-like model.", "At a charge of +2, it has 7 O at 2.03 to 2.88 Å, where Ba had 12 O at 2.78 to 2.94 Å (of which 5 O are now 3.12 to 3.71 Å away), and lies 0.8 Å off the site. At a charge of +1, with one unpaired electron and 77% of the atoms' spin on one Ti, it has 6 O at 2.00 to 2.47 Å, where Ba had 12 O at 2.78 to 2.94 Å (of which 6 O are now 3.11 to 3.74 Å away), and lies 0.8 Å off the site.", "The defect's own relaxation in HSE06 gained 0.10 eV at +2 and 0.30 eV at +1.", "Where Zr has a partly filled d or f shell, its levels are less sure, since its starting structures and spins come from semilocal functionals, and a hybrid too can misplace such a shell.", "In such a compound of Ti, HSE06's gap may be too wide as well as too narrow, and the levels' depths err with it."], "on DD-RSH-CAM": ["Our DFT code then relaxed the perfect cell and three of the defect's structures in DD-RSH-CAM, on the same lattice. The perfect cell's atoms moved by up to 0.04 Å, which gained 0.24 eV, and the defect's structures were given the same moves beforehand. The valence-band top and the gap of 4.31 eV are DD-RSH-CAM's by our DFT code for the crystal's own cell, whose atoms were relaxed likewise, but on a k-mesh and with its symmetry kept. That widened the gap by 0.05 eV. DD-RSH-CAM's share of exact exchange falls from 100% at short range to 18% at long range, which is the inverse of the crystal's electronic permittivity, and is half way between at 0.3 Å. Where a band edge is made of d levels whose shell isn't full, DD-RSH-CAM's gap can be far too wide: by 1 to 3 eV in the monoxides from MnO to NiO (Liu et al., 2020, J. Phys.: Condens. Matter 32, 015502). In our tests it is 0.7 eV too wide in TiO₂, whose shell is empty, and in LiCoO₂, whose cobalt has no moment, it is 6.5 eV where HSE06 gives 4.2.", "At each structure's end our DFT code searched for a lower electronic state, with the net spin free. The atoms were held in that search, so it can miss a state that is lower only once they have moved. For the states that count it found none more than 0.03 eV lower.", "At a charge of +1 the defect was also relaxed from the structure and spin that it has in HSE06, which gave the state that counts, whose gain on relaxing is from there.", "With r²SCAN, VASP also relaxed the states that are stable or nearly so in a larger supercell, of 130 atoms whose images lie 12.6 Å apart, and corrected them likewise. That changed their energies by −0.06 eV at +2. DD-RSH-CAM wasn't run in that cell, and its energies at those charges are given the same changes. Any other charge takes the change of the nearest one that was repeated.", "As the Fermi level rises through the gap, the defect's charge goes from +2 to +1, then 0. (+2/+1) lies 3.60 eV above the valence-band top and 0.72 eV below the conduction-band bottom. (+1/0) isn't settled: at a charge of 0, a further electron may well be held like the one before it, but this method can't show by how much. It isn't known whether the defect can turn negative.", "Counting from the valence-band top, the study from r²SCAN's energies, in HSE06's gap of 3.3 eV, has (+2/+1) shallow, under 0.01 eV from the conduction-band bottom by a hydrogen-like model; (+1/0) shallow, under 0.01 eV from the conduction-band bottom by a hydrogen-like model.", "At a charge of +2, it has 7 O at 2.01 to 2.86 Å, where Ba had 12 O at 2.77 to 2.95 Å (of which 5 O are now 3.11 to 3.72 Å away), and lies 0.9 Å off the site. At a charge of +1, with one unpaired electron and 84% of the atoms' spin on one Ti, it has 6 O at 2.00 to 2.51 Å, where Ba had 12 O at 2.77 to 2.95 Å (of which 6 O are now 3.11 to 3.76 Å away), and lies 0.9 Å off the site.", "The defect's own relaxation in DD-RSH-CAM gained 0.12 eV at +2 and 0.03 eV at +1.", "At a charge of +1 the defect can capture a hole from the valence-band top, which frees 3.60 eV. The atoms then move, by 2.7 amu^½ Å in mass-weighted distance, and give 1.23 eV to phonons, so the emission peaks at 2.37 eV. Of that relaxation, 0.30 eV is the correction for the cell's size, mostly for the ions' polarisation beyond it. The motion and its forces are only those within the cell. By the forces that set off that motion, the phonons' mean energy is 81 meV, and so the Huang–Rhys factor is 15. That makes the band 0.74 eV wide at half its height in the cold, and 0.78 eV at 300 K. The two states' parabolas cross 1.1 eV up, which is the classical barrier to capture without light. Any error in DD-RSH-CAM's gap passes into these energies. Stiff modes rule the phonons' mean energy, so the Huang–Rhys factor is a lower bound. This isn't the light of a transition within Zr's own d or f shells, which wasn't calculated. This hybrid's light, as it's calculated here, wasn't checked against measurement.", "Where Zr has a partly filled d or f shell, its levels are less sure, since its starting structures and spins come from semilocal functionals, and a hybrid too can misplace such a shell."]}, "run_times": ["HSE06 single point, with a search for lower states, in our DFT code (60 atoms): 219 s on 8 vCPUs (AMD EPYC).", "HSE06 relaxation, with a search for lower states, in our DFT code, 4 runs (60 atoms): 163 to 3,293 s each on 8 vCPUs (AMD EPYC, Intel Xeon).", "HSE06 band edges of the host in our DFT code (5 atoms): 8 s on 16 vCPUs (AMD EPYC).", "HSE06 relaxation of the host's own cell in our DFT code (5 atoms): 14 s on 8 vCPUs (AMD EPYC).", "HSE06 band edges of the host in our DFT code (5 atoms): 40 s on 8 vCPUs (Intel Xeon).", "DD-RSH-CAM single point, with a search for lower states, in our DFT code, 2 runs (60 atoms): 329 to 339 s each on 8 vCPUs (AMD EPYC, Intel Xeon).", "DD-RSH-CAM relaxation, with a search for lower states, in our DFT code, 5 runs (60 atoms): 299 to 5,875 s each on 8 vCPUs (AMD EPYC, Intel Xeon).", "DD-RSH-CAM band edges of the host in our DFT code (5 atoms): 9 s on 16 vCPUs (AMD EPYC).", "DD-RSH-CAM relaxation of the host's own cell in our DFT code (5 atoms): 21 s on 8 vCPUs (AMD EPYC).", "DD-RSH-CAM band edges of the host in our DFT code (5 atoms): 21 s on 8 vCPUs (AMD EPYC).", "HSE06 single point of a reference in our DFT code, 2 runs (1 to 2 atoms): 19 to 41 s each on 8 vCPUs (AMD EPYC).", "r²SCAN single point, with a search for lower states, in our DFT code, 2 runs (60 atoms): 29 to 41 s each on 8 vCPUs (AMD EPYC).", "r²SCAN single point of a reference in our DFT code, 2 runs (1 to 2 atoms): 2 to 8 s each on 8 vCPUs (AMD EPYC)."]}